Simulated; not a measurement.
{"series": "Core levels after adsorption of ethyl compounds, EtX, on bare NiAl(110)", "what_changes": "the head group X", "about": "These values are gathered from the members' own records, and the series may have further members that aren't given here. A pair of members is compared in the methods that have both. The methods disagree on it if two put it in opposite orders, each by more than any stated margin, and it's otherwise too close to tell if one is within that margin. Signs are counted likewise. A percentage is null where the mean size is within the margin. Agreement between methods doesn't show that they're right.", "quantities": [{"quantity": "shift of the named atom's line from the free molecule's, in eV", "methods_and_checks": ["Plane-wave PAW DFT in VASP 6.6.1, as the difference of total energies with and without a core hole, corrected on a surface for the hole's periodic images. Each functional takes the same structure, which r²SCAN+rVV10 in our DFT code relaxed, mostly from a learned potential's proposal. Each element's binding energies are tied to one measured line, so the functionals' agreement on their size shows little, and it's their changes between members that test them. The runs have a frozen core, and on our test molecules r²SCAN's 2p shifts of Al, Si, P and S were on average 6 to 7% larger than all-electron PySCF's, by up to 0.6 eV, and some metals' were off by as large a share or more. A small shift whose initial- and final-state parts nearly cancel can be off by a larger one. A member with unlike atoms of an element gives the sort that its note names. Unless the quantity names an element, that atom can be of another element from one member to the next, as the one that binds comes first. Outside metals each face has its own zero, its vacuum level, so a change of binding energy between faces includes that of their potentials, and spectra wouldn't show it as it stands. Members can differ in their site and coverage, and their own records have the known errors."], "members": [{"member": "EtNH2", "note": "1s of N in EtNH2, bonded to 2 H and C, and to Al of the surface; counted from free EtNH2's N bonded to 2 H and C; its sort is unchecked against measurements", "r²SCAN": 0.21, "RPBE": 0.02, "PBEsol": 0.13}, {"member": "EtOH", "note": "1s of O in EtOH, bonded to H and C, and to Al of the surface; counted from free EtOH's O bonded to H and C; its sort is unchecked against measurements", "r²SCAN": -0.03, "RPBE": -0.28, "PBEsol": -0.13}, {"member": "EtSH", "note": "2p3/2 of S in EtSH, bonded to H and C, and to Ni of the surface; counted from free EtSH's S bonded to H and C; its sort is unchecked against measurements", "r²SCAN": -0.66, "RPBE": -0.87, "PBEsol": -0.74}, {"member": "EtCOOH", "note": "1s of O in EtCOOH, bonded to C, and to Al of the surface; counted from free EtCOOH's O bonded to C; its sort is unchecked against measurements", "r²SCAN": -0.45, "RPBE": -0.72, "PBEsol": -0.56}], "agreement": {"margin": 0.1, "all methods": {"on_each_member's_sign": {"agree": 2, "disagree": 0, "too_close_to_tell": 2}, "on_each_pair's_order": {"agree": 6, "disagree": 0}}, "RPBE against r²SCAN": {"on_each_member's_sign": {"agree": 2, "disagree": 0, "too_close_to_tell": 2}, "on_each_pair's_order": {"agree": 6, "disagree": 0}, "mean_difference": -0.23, "mean_absolute_difference_as_percent_of_the_mean_size": 68.1, "mean_absolute_difference_in_changes_between_members_as_percent_of_their_mean_size": 9.2}, "PBEsol against r²SCAN": {"on_each_member's_sign": {"agree": 3, "disagree": 0, "too_close_to_tell": 1}, "on_each_pair's_order": {"agree": 6, "disagree": 0}, "mean_difference": -0.0925, "mean_absolute_difference_as_percent_of_the_mean_size": 27.4, "mean_absolute_difference_in_changes_between_members_as_percent_of_their_mean_size": 3.6}}}, {"quantity": "C 1s binding energy from the Fermi level, in eV", "methods_and_checks": ["Plane-wave PAW DFT in VASP 6.6.1, as the difference of total energies with and without a core hole, corrected on a surface for the hole's periodic images. Each functional takes the same structure, which r²SCAN+rVV10 in our DFT code relaxed, mostly from a learned potential's proposal. Each element's binding energies are tied to one measured line, so the functionals' agreement on their size shows little, and it's their changes between members that test them. The runs have a frozen core, and on our test molecules r²SCAN's 2p shifts of Al, Si, P and S were on average 6 to 7% larger than all-electron PySCF's, by up to 0.6 eV, and some metals' were off by as large a share or more. A small shift whose initial- and final-state parts nearly cancel can be off by a larger one. A member with unlike atoms of an element gives the sort that its note names. Unless the quantity names an element, that atom can be of another element from one member to the next, as the one that binds comes first. Outside metals each face has its own zero, its vacuum level, so a change of binding energy between faces includes that of their potentials, and spectra wouldn't show it as it stands. Members can differ in their site and coverage, and their own records have the known errors."], "members": [{"member": "EtNH2", "note": "1s of C in EtNH2, bonded to 2 H, N and C; its own record has a doubt; its sort is unchecked against measurements. With a hole in every cell the work function is under 2 eV, so the species probably draws too many electrons.", "r²SCAN": 286.3, "RPBE": 286.29, "PBEsol": 286.26}, {"member": "EtOH", "note": "1s of C in EtOH, bonded to 2 H, O and C; its own record has a doubt; its sort is unchecked against measurements. With a hole in every cell the work function is under 2 eV, so the species probably draws too many electrons.", "r²SCAN": 287.02, "RPBE": 286.93, "PBEsol": 286.91}, {"member": "EtSH", "note": "1s of C in EtSH, bonded to 2 H, C and S; its sort is unchecked against measurements", "r²SCAN": 285.36, "RPBE": 285.32, "PBEsol": 285.34}, {"member": "EtCOOH", "note": "1s of C in EtCOOH, bonded to 2 O and C; its sort is unchecked against measurements", "r²SCAN": 287.79, "RPBE": 287.53, "PBEsol": 287.68}], "agreement": {"margin": 0.1, "all methods": {"on_each_member's_sign": {"agree": 4, "disagree": 0}, "on_each_pair's_order": {"agree": 6, "disagree": 0}}, "RPBE against r²SCAN": {"on_each_member's_sign": {"agree": 4, "disagree": 0}, "on_each_pair's_order": {"agree": 6, "disagree": 0}, "mean_difference": -0.1, "mean_absolute_difference_as_percent_of_the_mean_size": 0.0, "mean_absolute_difference_in_changes_between_members_as_percent_of_their_mean_size": 10.0}, "PBEsol against r²SCAN": {"on_each_member's_sign": {"agree": 4, "disagree": 0}, "on_each_pair's_order": {"agree": 6, "disagree": 0}, "mean_difference": -0.07, "mean_absolute_difference_as_percent_of_the_mean_size": 0.0, "mean_absolute_difference_in_changes_between_members_as_percent_of_their_mean_size": 4.2}}}, {"quantity": "shift from the substrate's own line, of a surface atom that the species has changed, in eV", "methods_and_checks": ["Plane-wave PAW DFT in VASP 6.6.1, as the difference of total energies with and without a core hole, corrected on a surface for the hole's periodic images. Each functional takes the same structure, which r²SCAN+rVV10 in our DFT code relaxed, mostly from a learned potential's proposal. Each element's binding energies are tied to one measured line, so the functionals' agreement on their size shows little, and it's their changes between members that test them. The runs have a frozen core, and on our test molecules r²SCAN's 2p shifts of Al, Si, P and S were on average 6 to 7% larger than all-electron PySCF's, by up to 0.6 eV, and some metals' were off by as large a share or more. A small shift whose initial- and final-state parts nearly cancel can be off by a larger one. A member with unlike atoms of an element gives the sort that its note names. Unless the quantity names an element, that atom can be of another element from one member to the next, as the one that binds comes first. Outside metals each face has its own zero, its vacuum level, so a change of binding energy between faces includes that of their potentials, and spectra wouldn't show it as it stands. Members can differ in their site and coverage, and their own records have the known errors."], "members": [{"member": "EtNH2", "note": "2p3/2 of surface Al bonded to 6 Ni and 2 Al, and to N of the species; its sort is unchecked against measurements", "r²SCAN": 0.31, "RPBE": 0.31, "PBEsol": 0.31}, {"member": "EtOH", "note": "2p3/2 of surface Al bonded to 6 Ni and 2 Al, and to O of the species; its sort is unchecked against measurements", "r²SCAN": 0.44, "RPBE": 0.43, "PBEsol": 0.43}, {"member": "EtSH", "note": "2p3/2 of surface Ni bonded to 6 Al and 4 Ni, and to S of the species; its sort is unchecked against measurements", "r²SCAN": -0.04, "RPBE": -0.06, "PBEsol": -0.07}, {"member": "EtCOOH", "note": "2p3/2 of surface Al bonded to 6 Ni and 2 Al, and to O of the species; its sort is unchecked against measurements", "r²SCAN": 0.5, "RPBE": 0.49, "PBEsol": 0.48}], "agreement": {"margin": 0.1, "all methods": {"on_each_member's_sign": {"agree": 3, "disagree": 0, "too_close_to_tell": 1}, "on_each_pair's_order": {"agree": 5, "disagree": 0, "too_close_to_tell": 1}}, "RPBE against r²SCAN": {"on_each_member's_sign": {"agree": 3, "disagree": 0, "too_close_to_tell": 1}, "on_each_pair's_order": {"agree": 5, "disagree": 0, "too_close_to_tell": 1}, "mean_difference": -0.01, "mean_absolute_difference_as_percent_of_the_mean_size": 3.1, "mean_absolute_difference_in_changes_between_members_as_percent_of_their_mean_size": 3.4}, "PBEsol against r²SCAN": {"on_each_member's_sign": {"agree": 3, "disagree": 0, "too_close_to_tell": 1}, "on_each_pair's_order": {"agree": 5, "disagree": 0, "too_close_to_tell": 1}, "mean_difference": -0.015, "mean_absolute_difference_as_percent_of_the_mean_size": 4.7, "mean_absolute_difference_in_changes_between_members_as_percent_of_their_mean_size": 5.7}}}, {"quantity": "O 1s binding energy from the Fermi level, in eV", "methods_and_checks": ["Plane-wave PAW DFT in VASP 6.6.1, as the difference of total energies with and without a core hole, corrected on a surface for the hole's periodic images. Each functional takes the same structure, which r²SCAN+rVV10 in our DFT code relaxed, mostly from a learned potential's proposal. Each element's binding energies are tied to one measured line, so the functionals' agreement on their size shows little, and it's their changes between members that test them. The runs have a frozen core, and on our test molecules r²SCAN's 2p shifts of Al, Si, P and S were on average 6 to 7% larger than all-electron PySCF's, by up to 0.6 eV, and some metals' were off by as large a share or more. A small shift whose initial- and final-state parts nearly cancel can be off by a larger one. A member with unlike atoms of an element gives the sort that its note names. Unless the quantity names an element, that atom can be of another element from one member to the next, as the one that binds comes first. Outside metals each face has its own zero, its vacuum level, so a change of binding energy between faces includes that of their potentials, and spectra wouldn't show it as it stands. Members can differ in their site and coverage, and their own records have the known errors."], "members": [{"member": "EtOH", "note": "1s of O in EtOH, bonded to H and C, and to Al of the surface; its sort is unchecked against measurements", "r²SCAN": 533.9, "RPBE": 533.84, "PBEsol": 533.89}, {"member": "EtCOOH", "note": "1s of O in EtCOOH, bonded to C, and to Al of the surface; its sort is unchecked against measurements", "r²SCAN": 532.79, "RPBE": 532.62, "PBEsol": 532.76}], "agreement": {"margin": 0.1, "all methods": {"on_each_member's_sign": {"agree": 2, "disagree": 0}, "on_each_pair's_order": {"agree": 1, "disagree": 0}}, "RPBE against r²SCAN": {"on_each_member's_sign": {"agree": 2, "disagree": 0}, "on_each_pair's_order": {"agree": 1, "disagree": 0}, "mean_difference": -0.115, "mean_absolute_difference_as_percent_of_the_mean_size": 0.0, "mean_absolute_difference_in_changes_between_members_as_percent_of_their_mean_size": 9.9}, "PBEsol against r²SCAN": {"on_each_member's_sign": {"agree": 2, "disagree": 0}, "on_each_pair's_order": {"agree": 1, "disagree": 0}, "mean_difference": -0.02, "mean_absolute_difference_as_percent_of_the_mean_size": 0.0, "mean_absolute_difference_in_changes_between_members_as_percent_of_their_mean_size": 1.8}}}]}